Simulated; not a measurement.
{"formula": "FeCo", "space_group": "Pm-3m", "property": "dilute substitutional solute", "of": {"solute": "Ru"}, "method": {"name": "r²SCAN supercell, relaxed in a fixed cell and corrected for its strain", "program": "dft", "known_error": "In pure non-magnetic metals, plain r²SCAN missed 22 measured heats of solution by 0.13 eV on average and up to 0.5, 32 changes of volume by 0.6 Å³ and up to 3.8, with transition metals' the worst, and 18 bindings with a vacancy by 0.07 eV and up to 0.2, and all three heats at saturation were 0.3 to 0.7 eV too high; no compound was checked; no magnet was checked in this functional."}, "notes": ["Those differ slightly, which adds to the error of any difference between the runs, and can by itself fail a check.", "One atom of Ru took the place of one of Co or Fe in a ferromagnetic supercell of 64 atoms that repeats every 9.8 Å, and the atoms were relaxed in the fixed cell. Each of two unlike sites was calculated.", "No site between the atoms was calculated. Each relaxation kept its starting symmetry, so a lower form with less would have been missed. Zero-point motion and the entropy of vibrations are left out.", "The remaining notes are on the crystal's structure and ground state.", "r²SCAN can give a metal moments that are too large, or that the real one lacks, and can choose the wrong order."], "structure": {"cell": {"a": 2.838}, "sites": [["Fe", "1a", 0, 0, 0], ["Co", "1b", 0.5, 0.5, 0.5]], "relaxed_in": "r²SCAN", "starting_structure": "a measured one from the Crystallography Open Database"}, "values": {"replaces": "Co", "heat_of_solution_from_its_element_eV": 0.37, "chemical_potential_of_the_replaced_atom_for_that_heat_from_its_element_eV": -0.33, "heat_of_solution_at_saturation_eV": 0.37, "change_of_volume_Å3_per_solute_atom": 4.4, "solute_moment_μB": 1.1}, "ground_state": {"method": "r²SCAN", "program": "dft", "energy_above_hull_meV_per_atom": 0, "magnetic_order": "ferromagnetic"}, "notes_on_the_results": {"notes": ["Its heat of solution on Co is 0.37 eV, counted from hcp Ru (space group P6_3/mmc). That is for the growth of the host that favours the solute most, with a chemical potential, counted from the element at 0 K, of −0.33 eV for Co, in equilibrium with solid Fe₉Co₇ from the Materials Project. It would be 0.50 eV on Fe, in the growth that favours each. None of the compounds of Ru that were calculated would form first in that growth, so the heat at saturation is the same. The higher that is, the less dissolves.", "Relaxing moves the nearest atoms: 8 Fe by 0.04 Å outwards on average; 6 Co by 0.01 Å outwards on average. By the cell's stress and the host's bulk modulus, each atom of Ru would swell the crystal by 4.4 Å³, or 39% of a mean atom's volume. For the fixed cell's strain, 0.01 eV has been taken off its energy there. The Ru has a moment of 1.13 μB, along the host's. It changes the crystal's net moment by −0.78 μB."]}, "run_times": {"this_property": ["Choice of a supercell: 4 s on 16 vCPUs (AMD EPYC).", "r²SCAN single point, 3 runs (2 atoms, 6,912 k-points, spin-polarised): 5 to 9 s each on 4 vCPUs (AMD EPYC), summing to 22 s.", "r²SCAN single point, 4 runs (64 atoms, spin-polarised): from 27 s (3×3×3 k-mesh) to 2.1 min (6×6×6 k-mesh) on 16 vCPUs (AMD EPYC), summing to 4.9 min.", "r²SCAN relaxation in a fixed cell, 4 runs (64 atoms, 3×3×3 k-mesh, spin-polarised): from 29 s (3 steps) to 54 s (5 steps) on 16 vCPUs (AMD EPYC), summing to 2.9 min.", "r²SCAN single point, 2 runs (64 atoms, 3×3×3 k-mesh, spin-polarised): 58 to 79 s each on 16 vCPUs (AMD EPYC).", "Together these used 2.7 vCPU-hours.", "Its runs, timed or not, include those on the perfect crystal, but not any shared ones behind its elements' energies and its competing phases."]}}